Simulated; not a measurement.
{"formula": "YCu2In", "space_group": "P6_3/mmc", "property": "plasma frequency and Fermi velocity", "method": {"name": "r²SCAN", "program": "The DFT code and BoltzTraP2 26.3.1", "known_error": "In our tests on 28 metals, its plasma frequencies missed the measured ones by 13% in the median and were mostly too high, most of all in the magnets Fe and FeSn, at 1.7 and 2.6 times the measured."}, "notes": ["BoltzTraP2 interpolated the bands from 1848 irreducible k-points. The sums over the Fermi surface are at 300 K, without spin–orbit coupling. The plasma frequency is Drude's, unscreened. All electrons are taken to have one mean free path λ, which isn't calculated. Correlations that make electrons heavier are left out."], "values": {"plasma_frequency_eV": 4.67, "rms_fermi_velocity_1e5_m_per_s": 5.06, "resistivity_times_mean_free_path_1e-16_ohm_m2": 12.6, "lowest_plasma_frequency_eV": 4.3, "highest_plasma_frequency_eV": 4.85, "resistivity_times_mean_free_path_along_best_axis_1e-16_ohm_m2": 12.2, "resistivity_times_mean_free_path_along_worst_axis_1e-16_ohm_m2": 13.6}, "structure": {"cell": {"a": 4.513, "c": 8.415}, "sites": [["Y", "2c", "1/3", "2/3", 0.25], ["Cu", "4f", "1/3", "2/3", 0.5932], ["In", "2a", 0, 0, 0]], "relaxed_in": "r²SCAN", "starting_structure": "a calculated one from the Alexandria database"}, "ground_state": {"method": "r²SCAN", "program": "dft", "energy_above_hull_meV_per_atom": 40, "magnetic_order": "none"}, "notes_on_the_results": {"notes": ["The plasma frequency is 4.85 eV in the ab plane and 4.30 along c, with a root mean square of 4.67. On their own k-mesh, these sums have 0.61 states per eV and atom at the Fermi level.", "The resistivity times λ is 12.2 × 10⁻¹⁶ Ω m² in the ab plane and 13.6 along c, with a harmonic mean of 12.6."]}, "run_times": {"this_property": ["r²SCAN single point with band energies, 2 runs (8 atoms, 405 k-points): 15 s (bands at 56 k-points) and 22 s (bands at 135 k-points) on 4 vCPUs (Intel Xeon).", "r²SCAN single point with band energies, 8 runs (8 atoms, 405 k-points): from 5 s (bands at 264 k-points) to 29 s (bands at 320 k-points) on 16 vCPUs, summing to 1.8 min.", "BoltzTraP2, band interpolation and Boltzmann transport, 5 runs (8 atoms, 6 bands): from 6 s (56 irreducible k-points) to 35 s (1,848 irreducible k-points) on 4 vCPUs (AMD EPYC), summing to 68 s.", "Together these used 36 vCPU-minutes."]}}